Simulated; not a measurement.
{"formula": "ZnTiO3", "space_group": "P-1", "property": "Bader charges", "method": {"name": "r²SCAN, with Bader's analysis of the density", "program": "our DFT code", "known_error": "In our tests on over 100 crystals, our DFT code's and VASP's mean charges of an element differed by 0.01 e in the median, and by about 0.3 e at most, in perchlorates, where our DFT code's match a calculation with all the electrons."}, "notes": ["Sites are numbered by element in the order of the structure's list, and are given only where an element's atoms differ by 0.05 e or more.", "A Bader charge is not an oxidation state: in a salt it's usually smaller, and in an alloy it also counts how the atoms share the space.", "Our own script averages the atoms' charges, and gives any maximum of the density on a bond between two like atoms of a non-metal or metalloid to those atoms.", "The remaining notes are on the crystal's structure and ground state.", "In a wide-gap oxide of Ti, V, Nb, Ta, Mo or W, the gap in r²SCAN is typically 0 to 15% below the measured edge of absorption, by our tests."], "values": {"mean_charges_e": {"Zn": 1.38, "Ti": 2.27, "O": -1.22}, "charges_of_unlike_sites_e": {"O1": -1.28, "O2": -1.16, "O3": -1.21}, "mean_basin_volumes_Å3": {"Zn": 10.5, "Ti": 7.8, "O": 16.7}}, "structure": {"cell": {"a": 5.492, "b": 5.459, "c": 5.725, "alpha": 67.99, "beta": 65.25, "gamma": 70.11}, "sites": [["Zn", "2i", 0.0532, 0.4194, 0.2556], ["Ti", "2i", 0.2517, 0.9081, 0.0815], ["O", "2i", 0.0456, 0.7708, 0.9583], ["O", "2i", 0.1978, 0.6547, 0.3881], ["O", "2i", 0.3953, 0.1533, 0.1518]], "relaxed_in": "r²SCAN", "starting_structure": "a calculated one from the Alexandria database"}, "ground_state": {"method": "r²SCAN", "program": "our DFT code", "energy_above_hull_meV_per_atom": 135, "magnetic_order": "none"}, "notes_on_the_results": {"notes": ["The basins leave out 3% of the cell, where the density is under 0.001 electrons per bohr³.", "The remaining notes are on the crystal's structure and ground state.", "Another structure of this formula, one from the Materials Project in space group R-3, lies 126 meV per atom below the crystal."]}, "run_times": {"this_property": ["Our DFT code, r²SCAN single point with Bader charges (10 atoms, 294 k-points): 10 s on 16 vCPUs (AMD EPYC)."]}}